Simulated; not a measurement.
{"formula": "RbZrVF7", "space_group": "Cmcm", "property": "altermagnetism and spin splitting", "method": {"name": "r²SCAN+U (U = 1 eV on V)", "program": "dft", "known_error": "Its classing of a given order agreed with a second analysis for all 137 antiferromagnets in our tests, so it is as sure as the calculated order and structure."}, "notes": ["These values belong to the calculated collinear order, which may well not be the real one, and another order would have others.", "The remaining notes are on the crystal's structure and ground state.", "In our tests on five chlorides and bromides, the gap in r²SCAN with a U was up to 1.5 eV too narrow. We have tested no fluoride, whose gap may be several eV too narrow.", "r²SCAN+U can choose the wrong magnetic order, or give one to a crystal that really has none."], "values": {"is_altermagnet": false, "largest_spin_moment_within_a_sphere_μB": 2.27}, "structure": {"cell": {"a": 6.589, "b": 11.235, "c": 8.202}, "sites": [["Rb", "4a", 0, 0, 0], ["Zr", "4c", 0, 0.3153, 0.25], ["V", "4c", 0, 0.6819, 0.25], ["F", "4c", 0, 0.499, 0.25], ["F", "8f", 0, 0.3103, 0.4975], ["F", "8g", 0.184, 0.1611, 0.25], ["F", "8g", 0.1982, 0.8642, 0.25]], "relaxed_in": "r²SCAN+U (U = 1 eV on V)", "starting_structure": "a calculated one from the Open Quantum Materials Database"}, "ground_state": {"method": "r²SCAN+U", "program": "dft", "energy_above_hull_meV_per_atom": 23, "magnetic_order": "antiferromagnetic"}, "notes_on_the_results": {"notes": ["In the calculated order, spins are opposed in all of the V–V pairs at 5.48 Å and in all at 5.79 Å. The real crystal's pattern can be another.", "It isn't an altermagnet, since an inversion takes one spin's atoms to the other's, which makes the two spins' bands the same at every k-point. None of the orders that were searched is one.", "The remaining notes are on the crystal's structure and ground state.", "Another structure of this formula, one built by analogy with a form of KZrVF₇, in space group Pnna, lies 20 meV per atom below the crystal."]}}